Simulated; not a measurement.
{"formula": "Tl2MnNpTe4", "space_group": "P2/m", "property": "Bader charges", "method": {"name": "r²SCAN+rVV10, with Bader's analysis of the density", "program": "our DFT code", "known_error": "In our tests on over 100 crystals, our DFT code's and VASP's mean charges of an element differed by 0.01 e in the median, and by about 0.3 e at most, in perchlorates, where our DFT code's match a calculation with all the electrons."}, "notes": ["A Bader charge is not an oxidation state: in a salt it's usually smaller, and in an alloy it also counts how the atoms share the space.", "Our own script averages the atoms' charges, and gives any maximum of the density on a bond between two like atoms of a non-metal or metalloid to those atoms.", "Electrons between the atoms, as in an electride, count as an atom's unless the density has a maximum there.", "The values leave out spin–orbit coupling.", "The remaining notes are on the crystal's structure and ground state.", "A partly filled 5f shell has several states in r²SCAN, and a calculation can end in one that is up to 0.1 eV per atom above the lowest, with another gap and another ranking of the magnetic orders. In our tests, r²SCAN's volumes for metals with moments on uranium, plutonium or americium ran from 6% too small to 15% too large.", "The ground state's moments on neptunium are the spins alone, without the orbital moments that spin–orbit coupling brings. The real moments on neptunium, and their order, may be quite different, and in many such metals they vanish.", "DFT can miss strong correlation in the 5f bands of neptunium, so the real states at the Fermi level may be quite different.", "r²SCAN+rVV10 can give a metal moments that are too large, or that the real one lacks, and can choose the wrong order."], "caution": "The crystal's structure or ground state is in some doubt; see the notes after the results.", "values": {"mean_charges_e": {"Tl": 0.47, "Mn": 1.02, "Np": 1.66, "Te": -0.9}, "mean_basin_volumes_Å3": {"Tl": 31.7, "Mn": 14.8, "Np": 22.3, "Te": 39.7}}, "structure": {"cell": {"a": 7.396, "b": 4.347, "c": 8.438, "beta": 107.21}, "sites": [["Tl", "1a", 0, 0, 0], ["Tl", "1e", 0.5, 0.5, 0], ["Mn", "1f", 0, 0.5, 0.5], ["Np", "1g", 0.5, 0, 0.5], ["Te", "2m", 0.2246, 0, 0.7028], ["Te", "2n", 0.2533, 0.5, 0.2854]], "relaxed_in": "r²SCAN+rVV10", "starting_structure": "a calculated one from the Alexandria database"}, "ground_state": {"method": "r²SCAN+rVV10", "program": "our DFT code", "energy_above_hull_meV_per_atom": 51, "magnetic_order": "ferromagnetic"}, "notes_on_the_results": {"notes": ["The remaining notes are on the crystal's structure and ground state.", "The gap depends on the magnetic order: on the k-points of the final runs in r²SCAN+rVV10, an order with opposed spins at +6.5 meV per Mn or Np atom has a gap of about 0.3 eV, where the given order has none.", "The ground state's bands, in r²SCAN+rVV10, touch or overlap only slightly, and that functional can close a real gap.", "Spin–orbit coupling takes the ground state's density of states at the Fermi level from 0.15 to 0.20 per eV per atom."]}, "run_times": {"this_property": ["Our DFT code, r²SCAN+rVV10 single point with Bader charges (8 atoms, 336 k-points, spin-polarised): 9.8 min on 16 vCPUs (Intel Xeon)."]}}